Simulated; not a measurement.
{"molecule": "Ta(NMe2)2", "what": "How bis(dimethylamido)tantalum ionises, takes up an electron and breaks into ions, in the gas", "formula": "C4H12N2Ta", "ligands": {"NMe2": "dimethylamido"}, "about": "Each species is calculated as one molecule in vacuum, in its lowest form found. Molecules are chosen to fill series, and some have never been made.", "series": ["The ions of M(NMe2)2, in the gas", "The ions of TaX2, in the gas", "The ions of TaCl₂₋ₙ(NMe2)ₙ, in the gas", "The ions of Ta(NMe2)ₙ, in the gas", "Ions by the loss of NMe2 from M(NMe2)2, in the gas", "Ions by the loss of X from TaX2, in the gas", "Ions by the loss of NMe2 from Ta(NMe2)ₙ, in the gas"], "method": {"program": "PySCF 2.15.1, with density fitting. Our own code converges most of its orbitals, by direct minimisation, moves the atoms, and does some of its sums in a faster order.", "structures": "Relaxed in ωB97X-D3(BJ) and def2-TZVP (def2-SVP on C and H past 12 atoms), with core potentials beyond Kr, and with diffuse s and p functions for an anion. Differences of its forces gave the harmonic vibrations. Hirshfeld's charges and spins rest on spherical, spin-restricted Hartree–Fock atoms in their ground configurations, with fractional fillings.", "search": "A neutral's shapes, conformers and spins were searched with the learned potential OrbMol-v2, and then with DFT. Each ion was relaxed in its likely spins, first in def2-SVP, from the neutral's structure, from forms that the potential proposed and, with up to 8 atoms, from stretched and bent ones. NMe2⁺ also started with a hydrogen moved on to the radical's N, O or S. An ion is given in the lowest form that any start reached, even if its bonds changed. Other isomers weren't searched for, and may lie lower.", "energies": "Differences of single points on those structures, with all electrons and scalar relativity (X2C), in x2c-TZVPPall with diffuse s, p and d functions (on H, x2c-TZVPall with a diffuse s). Each electronic state is the lowest found in ωB97X-D3(BJ), and the other methods start from it. Open shells are unrestricted, and so is a singlet where that was found to lower it. The main method is ωB97M-V, whose VV10 term is added after convergence, and B2GP-PLYP is a double hybrid. Each species has the spin that is lowest in ωB97M-V, unless all three other functionals put another lower. PBE0, and r²SCAN more so, tend to spread a hole or an extra electron too widely, which makes such ions too stable. An anion counts only if it holds its electron, in ωB97M-V and at its own structure, since the energy of one that doesn't depends on the basis.", "CCSD(T)": "On BHandHLYP's determinant of the same state, in x2c-QZVPPall with diffuse s to f functions (on H, x2c-TZVPPall with diffuse s and p). The empty orbitals are cut to the natural ones with fillings over about 10⁻⁴, and MP2 adds the rest. The valence is correlated, with the outer core of groups 1 to 12 and the filled d shell of groups 13 and 14. It isn't extrapolated to a complete basis.", "shared_terms": "Every method's value includes the same spin–orbit shift, from two-component X2C with Boettger's screening, in a split-valence basis, with 30% exact and 70% non-collinear Slater exchange, whose spin part is scaled where a transition metal's spin would otherwise change. In tests that scaling itself lowered a state by up to 0.14 eV (2% of an ionisation energy), and which states had it isn't recorded. The shift can also miss much of a degenerate level's lowering, which matters most in small radicals of heavy metals. Adiabatic values and thresholds are for 0 K, with the same unscaled zero-point energies. Vertical ones have none. An affinity is positive where the anion lies below the neutral.", "neutrals_whose_search_was_refined_in_PBE0-D3(BJ)_in_dft": ["Ta(NMe2)2", "Ta(NMe2)", "NMe2"]}, "checks_against_measurements": ["On 24 measured vertical ionisation energies of transition metals' compounds (d⁰ and d¹⁰ halides and oxides, metallocenes and two carbonyls), ωB97M-V is off by a mean of 0.22 eV (2.3%), which passes the limit of 5% that was set beforehand, as do its trends. It had no case like this one, so this counts as unchecked.", "On 23 measured adiabatic ionisation energies of transition metals' compounds (small oxides, carbonyls, Cp compounds and three monofluorides), ωB97M-V is off by a mean of 0.22 eV (2.9%), which passes the limit of 5% that was set beforehand, as do its trends. It had no case like this one, so this counts as unchecked.", "On 36 measured adiabatic electron affinities of transition metals' compounds (mostly oxides and carbonyls, with only two halides), ωB97M-V is off by a mean of 0.20 eV (9.8%), which passes the limit of 12% that was set beforehand, as do its trends. It had no case like this one, so this counts as unchecked.", "On 14 measured vertical detachment energies (two thirds of them of metal halides' closed-shell anions), ωB97M-V is off by a mean of 0.13 eV (2.7%), but that is too few to judge. It gave no value for 1 more. Its mean signed error is -2.0%, and its largest is 0.22 eV. Its differences between related molecules are 17% off, and 5 of the 5 that are clearly not zero have the right sign. The other methods' mean errors are PBE0-D3(BJ) 11.1% on 14, r²SCAN-D4 15.0% on 14, B2GP-PLYP-D3(BJ) 5.4% on 14, CCSD(T) 1.2% on 14.", "On 16 measured thresholds of dissociative ionisation (of halomethanes, three hydrides and three carbonyls), ωB97M-V is off by a mean of 0.25 eV (2.1%), which passes the limit of 3% that was set beforehand, as do its trends. It had no case like this one, so this counts as unchecked.", "Vertical affinities and the other thresholds have no check of their own."], "check_of_the_search": "120 of these molecules, of up to 25 atoms, were drawn at random and calculated again from other starts, with twice the search. Of 63 main-group ones, 59 kept their ionisation energies and adiabatic affinity within 0.05 eV (about 0.5% of an ionisation energy), and in 1 a value changed by over 0.2 eV or only one search found the ion. Of 57 with a transition metal, 54 kept their ionisation energies and adiabatic affinity within 0.05 eV (about 0.5% of an ionisation energy), and in none a value changed by over 0.2 eV or only one search found the ion.", "check_in_a_second_code": "Psi4 1.11 repeated ωB97M-V's single points for 56 small molecules drawn at random, from its own first guess and with no search for the electronic state. Of 99 adiabatic ionisation energies and affinities, 88 agree within 0.02 eV (about 0.2% of an ionisation energy, or 1% of an affinity), and 9 differ by over 0.1 eV. In 8 of those Psi4's total energies are the higher, as they would be if it stopped in a higher state. The median difference is 0.3 meV. ", "doubts": ["Some of these results are doubtful; see the notes after them."], "ionisation": {"vertical_ionisation_energy": {"eV": {"ωB97M-V": 5.95, "PBE0-D3(BJ)": 5.63, "r²SCAN-D4": 5.47, "B2GP-PLYP-D3(BJ)": 5.78, "CCSD(T)": 5.91}, "agreement": "They agree on its sign, and span 0.48 eV (8% of ωB97M-V's).", "of_which_eV": {"spin–orbit": 0.07}}, "adiabatic_ionisation_energy": {"eV": {"ωB97M-V": 5.77, "PBE0-D3(BJ)": 5.59, "r²SCAN-D4": 5.45, "B2GP-PLYP-D3(BJ)": 5.71, "CCSD(T)": 5.81}, "agreement": "They agree on its sign, and span 0.36 eV (6% of ωB97M-V's).", "of_which_eV": {"zero-point": 0.03, "spin–orbit": 0.08}}, "the_ion's_relaxation_from_the_neutral's_structure_in_ωB97M-V_eV": -0.22, "the_orbital_that_is_emptied_in_ωB97M-V": {"percent_on": {"Ta 6s": 55, "Ta 5d": 38}, "rms_radius_Å": 1.9, "without_that_electron_it_is_a": "triplet"}}, "attachment": {"adiabatic_electron_affinity": {"eV": {"ωB97M-V": 0.1, "PBE0-D3(BJ)": 0.13, "r²SCAN-D4": 0.16, "B2GP-PLYP-D3(BJ)": -0.05, "CCSD(T)": 0.13}, "agreement": "They leave its sign open, as one is within 0.05 eV of zero, and span 0.21 eV (210% of ωB97M-V's).", "of_which_eV": {"zero-point": 0.07, "spin–orbit": -0.09}}, "anion's_vertical_detachment_energy": {"eV": {"ωB97M-V": 0.31, "PBE0-D3(BJ)": 0.34, "r²SCAN-D4": 0.22, "B2GP-PLYP-D3(BJ)": 0.27, "CCSD(T)": 0.35}, "agreement": "They agree on its sign, and span 0.13 eV (42% of ωB97M-V's).", "of_which_eV": {"spin–orbit": -0.14}}, "the_extra_electron's_orbital_in_the_relaxed_anion_in_ωB97M-V": {"percent_on": {"Ta 5d": 94}, "rms_radius_Å": 1.5, "without_that_electron_it_is_a": "doublet"}, "notes": ["At the neutral's structure, Ta(NMe2)2⁻ isn't bound in these calculations, so no vertical affinity is given."]}, "breaking": {"a_threshold_is": "The least energy that an electron has to bring, for two parts at rest in their lowest forms. An ion can appear later than that, since no barrier or rate of breaking is calculated, and attachment happens only at the molecule's resonances, which aren't calculated either. A negative threshold means that the step gives out energy. To break a bond into neutrals or an ion pair, an electron usually has to excite the molecule first, which can take several eV more than the energy given. Only the breaks that are listed were calculated, and another, such as one within a ligand or the loss of H2 or HX, may need less.", "breaks": [{"parts": [{"species": "Ta(NMe2)", "name": "(dimethylamido)tantalum", "spins": {"Ta(NMe2)": "triplet", "Ta(NMe2)⁺": "quartet", "Ta(NMe2)⁻": "quartet"}, "in_ωB97M-V_eV": {"adiabatic ionisation energy": 6.66, "adiabatic electron affinity": 0.16}}, {"species": "NMe2", "name": "dimethylaminyl radical", "spins": {"NMe2": "doublet", "NMe2⁺": "singlet", "NMe2⁻": "singlet"}, "in_ωB97M-V_eV": {"adiabatic ionisation energy, to NMe2⁺ (rearranged)": 5.76, "adiabatic electron affinity": 0.47}, "notes": ["NMe2⁺ has 1 stretched or broken C–H bond (1.97 Å) and 1 new N–H contact at a bonding distance (1.02 Å).", "In the search's def2-SVP, the lowest form with the neutral's bonds is a triplet 3.2 eV higher, which may not be a minimum."]}], "thresholds": [{"bond dissociation energy at 0 K": "Ta(NMe2)2 → Ta(NMe2) + NMe2", "eV": {"ωB97M-V": 3.87, "PBE0-D3(BJ)": 3.83, "r²SCAN-D4": 3.69, "B2GP-PLYP-D3(BJ)": 4.08, "CCSD(T)": 4.02}, "agreement": "They agree on its sign, and span 0.39 eV (10% of ωB97M-V's).", "of_which_eV": {"zero-point": -0.12, "spin–orbit": -0.16}}, {"dissociative ionisation": "e⁻ + Ta(NMe2)2 → Ta(NMe2)⁺ + NMe2 + 2 e⁻", "eV": {"ωB97M-V": 10.54, "PBE0-D3(BJ)": 10.18, "r²SCAN-D4": 10.06, "B2GP-PLYP-D3(BJ)": 10.59, "CCSD(T)": 10.66}, "agreement": "They agree on its sign, and span 0.60 eV (6% of ωB97M-V's).", "of_which_eV": {"zero-point": -0.11, "spin–orbit": 0.09}, "dissociation_energy_of_Ta(NMe2)2⁺_into_these_in_ωB97M-V_eV": 4.76}, {"dissociative ionisation": "e⁻ + Ta(NMe2)2 → Ta(NMe2) + NMe2⁺ (rearranged) + 2 e⁻", "eV": {"ωB97M-V": 9.63, "PBE0-D3(BJ)": 9.72, "r²SCAN-D4": 9.68, "B2GP-PLYP-D3(BJ)": 9.81, "CCSD(T)": 9.75}, "agreement": "They agree on its sign, and span 0.18 eV (2% of ωB97M-V's).", "of_which_eV": {"zero-point": 0.03, "spin–orbit": -0.16}, "dissociation_energy_of_Ta(NMe2)2⁺_into_these_in_ωB97M-V_eV": 3.86}, {"dissociative attachment": "e⁻ + Ta(NMe2)2 → Ta(NMe2)⁻ + NMe2", "eV": {"ωB97M-V": 3.72, "PBE0-D3(BJ)": 3.57, "r²SCAN-D4": 3.48, "B2GP-PLYP-D3(BJ)": 4.0, "CCSD(T)": 3.76}, "agreement": "They agree on its sign, and span 0.52 eV (14% of ωB97M-V's).", "of_which_eV": {"zero-point": -0.15, "spin–orbit": 0.09}, "dissociation_energy_of_Ta(NMe2)2⁻_into_these_in_ωB97M-V_eV": 3.81}, {"dissociative attachment": "e⁻ + Ta(NMe2)2 → Ta(NMe2) + NMe2⁻", "eV": {"ωB97M-V": 3.41, "PBE0-D3(BJ)": 3.44, "r²SCAN-D4": 3.29, "B2GP-PLYP-D3(BJ)": 3.62, "CCSD(T)": 3.51}, "agreement": "They agree on its sign, and span 0.33 eV (10% of ωB97M-V's).", "of_which_eV": {"zero-point": -0.19, "spin–orbit": -0.16}, "dissociation_energy_of_Ta(NMe2)2⁻_into_these_in_ωB97M-V_eV": 3.5}, {"ion pair": "e⁻ + Ta(NMe2)2 → Ta(NMe2)⁻ + NMe2⁺ (rearranged) + e⁻", "eV": {"ωB97M-V": 9.47, "PBE0-D3(BJ)": 9.46, "r²SCAN-D4": 9.47, "B2GP-PLYP-D3(BJ)": 9.73, "CCSD(T)": 9.49}, "agreement": "They agree on its sign, and span 0.27 eV (3% of ωB97M-V's).", "of_which_eV": {"zero-point": 0.0, "spin–orbit": 0.09}}]}], "notes": ["In ωB97M-V the lowest dissociative ionisation here is e⁻ + Ta(NMe2)2 → Ta(NMe2) + NMe2⁺ (rearranged) + 2 e⁻, at 9.63 eV. It's the lowest in the other methods too.", "Of the thresholds given, the lowest whose ion keeps its own bonds is e⁻ + Ta(NMe2)2 → Ta(NMe2)⁺ + NMe2 + 2 e⁻, at 10.54 eV.", "In ωB97M-V the lowest dissociative attachment here is e⁻ + Ta(NMe2)2 → Ta(NMe2) + NMe2⁻, at 3.41 eV. It's the lowest in the other methods too."]}, "structures": [{"species": "Ta(NMe2)2", "spin": "doublet", "⟨S²⟩_in_ωB97M-V": 0.76, "spins_relaxed": ["doublet", "quartet"], "electronic_energies_of_other_low_spins_over_this_one_eV": {"quartet": {"ωB97M-V": 0.43, "PBE0-D3(BJ)": 0.12, "r²SCAN-D4": 0.04, "B2GP-PLYP-D3(BJ)": 0.41}}, "in_ωB97X-D3(BJ)": {"parts": [{"part": "Ta", "count": 1, "Hirshfeld_charge_e": 0.17, "Hirshfeld_spin": 0.97}, {"part": "NMe2", "count": 2, "distances_Å": {"Ta–N": 1.942}, "Hirshfeld_charge_e": -0.09, "Hirshfeld_spin": 0.01}], "angles_degrees": {"N–Ta–N": [133]}, "zero_point_energy_eV": 4.461, "atoms_Å": "Ta 0.000 0.000 0.000; C -1.928 2.401 -0.668; N -1.578 1.012 -0.505; C -2.658 0.072 -0.775; H -2.749 2.693 0.014; H -2.254 2.616 -1.704; H -1.055 3.032 -0.444; H -3.514 0.219 -0.093; H -2.305 -0.971 -0.624; H -3.012 0.139 -1.820; C 2.572 -0.667 0.785; N 1.797 0.534 0.504; C 2.520 1.773 0.661; H 1.943 -1.572 0.641; H 3.437 -0.770 0.105; H 2.929 -0.693 1.831; H 3.392 1.819 -0.018; H 2.888 1.895 1.697; H 1.858 2.620 0.429"}}, {"species": "Ta(NMe2)2⁺", "spin": "singlet", "⟨S²⟩_in_ωB97M-V": 0.69, "spins_relaxed": ["singlet", "triplet"], "electronic_energies_of_other_low_spins_over_this_one_eV": {"triplet": {"ωB97M-V": 0.1, "PBE0-D3(BJ)": -0.03, "r²SCAN-D4": -0.04, "B2GP-PLYP-D3(BJ)": 0.01}}, "starts_relaxed": {"by the learned potential": 44, "by DFT": 4}, "in_ωB97X-D3(BJ)": {"parts": [{"part": "Ta", "count": 1, "Hirshfeld_charge_e": 0.66, "Hirshfeld_spin": -0.09}, {"part": "NMe2", "count": 2, "distances_Å": {"Ta–N": 1.891}, "Hirshfeld_charge_e": 0.17, "Hirshfeld_spin": 0.04}], "angles_degrees": {"N–Ta–N": [123]}, "zero_point_energy_eV": 4.489, "atoms_Å": "Ta 0.000 0.000 0.000; C -1.730 2.533 -0.613; N -1.456 1.111 -0.470; C -2.577 0.206 -0.750; H -2.533 2.839 0.077; H -2.041 2.761 -1.645; H -0.824 3.110 -0.380; H -3.417 0.381 -0.060; H -2.264 -0.856 -0.611; H -2.919 0.300 -1.793; C 2.530 -0.510 0.766; N 1.705 0.668 0.473; C 2.359 1.959 0.615; H 1.935 -1.445 0.630; H 3.389 -0.580 0.080; H 2.879 -0.507 1.810; H 3.221 2.028 -0.069; H 2.713 2.097 1.649; H 1.650 2.763 0.372"}}, {"species": "Ta(NMe2)2⁻", "spin": "triplet", "⟨S²⟩_in_ωB97M-V": 2.05, "spins_relaxed": ["singlet", "triplet", "quintet"], "electronic_energies_of_other_low_spins_over_this_one_eV": {"singlet": {"ωB97M-V": 0.33, "PBE0-D3(BJ)": 0.22, "r²SCAN-D4": -0.01, "B2GP-PLYP-D3(BJ)": 0.13, "note": "This is a mixture of spins (⟨S²⟩ is 1.00 in ωB97M-V), so the pure singlet's gap may differ much. It's probably about twice as large."}}, "starts_relaxed": {"by the learned potential": 66, "by DFT": 6}, "in_ωB97X-D3(BJ)": {"parts": [{"part": "Ta", "count": 1, "Hirshfeld_charge_e": -0.2, "Hirshfeld_spin": 1.94}, {"part": "NMe2", "count": 2, "distances_Å": {"Ta–N": 2.03}, "Hirshfeld_charge_e": -0.4, "Hirshfeld_spin": 0.03}], "angles_degrees": {"N–Ta–N": [145]}, "zero_point_energy_eV": 4.388, "atoms_Å": "Ta 0.000 0.000 0.000; C -1.916 2.216 -1.222; N -1.683 0.908 -0.679; C -2.905 0.166 -0.451; H -2.537 2.850 -0.549; H -2.442 2.176 -2.203; H -0.955 2.733 -1.380; H -3.591 0.683 0.257; H -2.671 -0.823 -0.012; H -3.466 -0.017 -1.393; C 2.786 -0.826 0.472; N 1.883 0.281 0.701; C 2.534 1.425 1.275; H 2.239 -1.673 0.015; H 3.616 -0.562 -0.221; H 3.241 -1.199 1.416; H 3.348 1.820 0.625; H 2.993 1.195 2.263; H 1.802 2.235 1.426"}}], "notes_on_the_results": {"doubts": ["The methods disagree on the spin of Ta(NMe2)2⁺: the triplet is lower in PBE0-D3(BJ) and r²SCAN-D4, by up to 0.04 eV. The relaxed Ta(NMe2)2⁺ is taken as the singlet in every method.", "In ωB97M-V, Ta(NMe2)2⁺ is a mixture of spins (⟨S²⟩ is 0.69, against 0.00 for a pure singlet), and no energy is corrected for that.", "In the reference determinant of B2GP-PLYP-D3(BJ), Ta(NMe2)2⁻ is a mixture of spins (⟨S²⟩ is 2.29, against 2.00 for a pure triplet), which makes B2GP-PLYP-D3(BJ) less sure.", "In the reference determinant of B2GP-PLYP-D3(BJ), Ta(NMe2) is a mixture of spins (⟨S²⟩ is 2.19, against 2.00 for a pure triplet), which makes B2GP-PLYP-D3(BJ) less sure.", "The doublet of Ta(NMe2)⁺ lies too close to its quartet to be sure of its spin.", "In the reference determinant of B2GP-PLYP-D3(BJ), Ta(NMe2)2 at the anion's structure is a mixture of spins (⟨S²⟩ is 1.32, against 0.75 for a pure doublet), which makes B2GP-PLYP-D3(BJ) less sure."]}, "run_times": ["ωB97X-D3(BJ) relaxations of a neutral species, with its vibrations, and its single points in four functionals and with spin–orbit coupling, and its ions at that structure, its Hartree–Fock orbitals and its dipole in small fields, in PySCF (19 atoms): 2,994 s on 8 vCPUs (AMD EPYC).", "CCSD(T) in a quadruple-zeta basis, in PySCF, 5 runs (19 atoms): 6,180 to 14,875 s each on 32 vCPUs (AMD EPYC, Intel Xeon).", "search over the ions' shapes, conformers and spins, with the learned potential OrbMol-v2, 3 runs (9 to 19 atoms): 31 to 188 s each on 4 vCPUs (AMD EPYC).", "ωB97X-D3(BJ) relaxations of a cation, with its vibrations, and its single points in four functionals and with spin–orbit coupling, in PySCF (19 atoms): 2,533 s on 8 vCPUs (AMD EPYC).", "ωB97X-D3(BJ) relaxations of an anion, with its vibrations, and its single points in four functionals and with spin–orbit coupling, in PySCF (19 atoms): 3,852 s on 8 vCPUs (AMD EPYC).", "ωB97X-D3(BJ) relaxations of a neutral species, with its vibrations, and its single points in four functionals and with spin–orbit coupling, and its ions at that structure, its Hartree–Fock orbitals and its dipole in small fields, in PySCF, 2 runs (9 to 10 atoms): 333 to 2,216 s each on 4 vCPUs (AMD EPYC).", "CCSD(T) in a quadruple-zeta basis, in PySCF, 6 runs (10 atoms): 832 to 1,419 s each on 8 vCPUs (AMD EPYC).", "ωB97X-D3(BJ) relaxations of a cation, with its vibrations, and its single points in four functionals and with spin–orbit coupling, in PySCF, 2 runs (9 to 10 atoms): 185 to 1,199 s each on 4 vCPUs (AMD EPYC, Intel Xeon).", "ωB97X-D3(BJ) relaxations of an anion, with its vibrations, and its single points in four functionals and with spin–orbit coupling, in PySCF, 2 runs (9 to 10 atoms): 236 to 1,704 s each on 4 vCPUs (AMD EPYC).", "CCSD(T) in a quadruple-zeta basis, in PySCF, 3 runs (9 atoms): 47 to 250 s each on 4 vCPUs (AMD EPYC, Intel Xeon)."]}